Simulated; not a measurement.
{"formula": "NaPa2UO8", "space_group": "F222", "property": "band gap", "method": {"name": "HSE06, without phonons or spin–orbit coupling", "program": "dft", "known_error": "We have no test on such magnets, and in our tests on four magnetic dioxides of actinides HSE06 missed the measured gap by 0.3 eV on average."}, "notes": ["The least direct gap is taken within one spin.", "HSE06's band edges were sought on its k-mesh, at points where the ground state's bands lie at or near their edges, and where its own levels pointed to a narrower gap. So a place that symmetry doesn't fix is usually taken from those bands, and is only rough.", "HSE06 with spin–orbit coupling isn't set up here for magnets.", "Spin–orbit coupling, which is left out, splits a partly filled f shell, and may change this gap markedly.", "Coordinates of k are in the reciprocal axes of the conventional cell.", "The remaining notes are on the crystal's structure and ground state.", "Few compounds of Pa have been made, so a missing competing phase is likelier than usual.", "A partly filled 5f shell has several states in r²SCAN, and a calculation can end in one that is up to 0.1 eV per atom above the lowest, with another gap and another ranking of the magnetic orders. An order of the 5f electrons can distort a crystal far more here than it really does: in our tests it strained a cubic one by 3.5%.", "The ground state's moments on uranium are the spins alone, without the orbital moments that spin–orbit coupling brings. The real moments on uranium, and their order, may be quite different, or they may vanish.", "r²SCAN puts the filled 5f levels of uranium too high and the empty ones too low, so the real gap may be much wider than r²SCAN's, as it was by 1.5 to 2 eV in our tests of three dioxides.", "The ground state's two gaps alone don't show whether spin–orbit coupling has inverted the bands.", "r²SCAN can choose the wrong magnetic order, or give one to a crystal that really has none."], "caution": "The crystal's structure or ground state is in some doubt; see the notes after the results.", "values": {"band_gap_eV": 3.05, "gap_type": "indirect", "valence_top_at": "near k = (0, 0, 0.5)", "conduction_bottom_at": "zone-boundary point k = (0, 1, 0)", "least_direct_gap_eV": 3.16, "least_direct_gap_at": "zone-boundary point k = (1, 0, 0)", "band_gap_with_spin_orbit_eV": null}, "structure": {"cell": {"a": 7.461, "b": 7.704, "c": 10.69}, "sites": [["Na", "4a", 0, 0, 0], ["Pa", "4b", 0, 0, 0.5], ["Pa", "4c", 0.25, 0.25, 0.25], ["U", "4d", 0.25, 0.25, 0.75], ["O", "16k", 0.0174, 0.2443, 0.6297], ["O", "16k", 0.2346, 0.0162, 0.3705]], "relaxed_in": "r²SCAN", "starting_structure": "a calculated one from the Alexandria database"}, "ground_state": {"method": "r²SCAN", "program": "dft", "energy_above_hull_meV_per_atom": 9, "band_gap_eV": 0.97, "band_gap_with_spin_orbit_eV": 0.7, "magnetic_order": "ferromagnetic", "kind_of_order_is_decided_in_this_method": false}, "notes_on_the_results": {"notes": ["Both edges belong to the majority spin.", "The remaining notes are on the crystal's structure and ground state.", "The crystal's relaxation began in space group I-4m2 with 12 atoms in the primitive cell, and didn't keep that symmetry.", "The magnetic order is undecided, since the lowest states are too close to rank with confidence."]}, "run_times": {"this_property": ["HSE06 single point with band energies, 2 runs (12 atoms, 4×4×4 k-mesh, bands at 3 k-points, spin-polarised): 84 s to 2.5 min each on 16 vCPUs.", "PBEsol+U single point, 2 runs (12 atoms, 16 k-points, spin-polarised): 12 to 15 s each on 4 vCPUs (Intel Xeon).", "PBEsol+U search for the lowest filling of the orbitals (12 atoms, 16 k-points, spin-polarised, light settings): 67 s on 4 vCPUs (Intel Xeon).", "Together these used 68 vCPU-minutes."]}}